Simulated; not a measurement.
{"formula": "Ti2Ga3Al3", "space_group": "Pmmm", "property": "Bader charges", "method": {"name": "r²SCAN, with Bader's analysis of the density", "program": "our DFT code", "known_error": "In our tests on over 100 crystals, our DFT code's and VASP's mean charges of an element differed by 0.01 e in the median, and by about 0.3 e at most, in perchlorates, where our DFT code's match a calculation with all the electrons."}, "notes": ["Sites are numbered by element in the order of the structure's list, and are given only where an element's atoms differ by 0.05 e or more.", "A Bader charge is not an oxidation state: in a salt it's usually smaller, and in an alloy it also counts how the atoms share the space.", "Our own script averages the atoms' charges, and gives any maximum of the density on a bond between two like atoms of a non-metal or metalloid to those atoms.", "Electrons between the atoms, as in an electride, count as an atom's unless the density has a maximum there."], "structure": {"cell": {"a": 3.929, "b": 3.952, "c": 7.875}, "sites": [["Ti", "2q", 0, 0, 0.2439], ["Ga", "1b", 0.5, 0, 0], ["Ga", "2t", 0.5, 0.5, 0.257], ["Al", "1d", 0.5, 0, 0.5], ["Al", "1e", 0, 0.5, 0], ["Al", "1g", 0, 0.5, 0.5]], "relaxed_in": "r²SCAN", "starting_structure": "a calculated one from the Alexandria database"}, "values": {"mean_charges_e": {"Ti": 1.01, "Ga": -1.0, "Al": 0.33}, "charges_of_unlike_sites_e": {"Ga1": -0.79, "Ga2": -1.1, "Al1": 0.27, "Al2": 0.43, "Al3": 0.29}, "mean_basin_volumes_Å3": {"Ti": 11.6, "Ga": 19.3, "Al": 13.7}}, "ground_state": {"method": "r²SCAN", "program": "our DFT code", "energy_above_hull_meV_per_atom": 57, "magnetic_order": "none"}, "run_times": {"this_property": ["Our DFT code, r²SCAN single point with Bader charges (8 atoms, 700 k-points): 26 s on 4 vCPUs (AMD EPYC)."]}}